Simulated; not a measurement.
{"formula": "La3AsO7", "space_group": "Cmcm", "property": "refractive index and optical absorption", "method": {"name": "r²SCAN by independent particles, moved to HSE06's gap, without excitons, local fields, phonons or spin–orbit coupling", "program": "dft", "known_error": "In our tests on 54 crystals with direct gaps over 1.2 eV, it missed the refractive index measured below the gap by 3% on average, while Abbe numbers were about a quarter too high, and absorption near the edge was often only half the measured."}, "notes": ["r²SCAN misplaces the f levels of La, so the transitions from or to them are unreliable.", "The remaining notes are on the crystal's structure and ground state.", "The gap in r²SCAN is typically 20 to 30% too narrow, by our tests."], "structure": {"cell": {"a": 7.629, "b": 10.886, "c": 7.692}, "sites": [["La", "4a", 0, 0, 0], ["La", "8g", 0.2338, 0.2675, 0.25], ["As", "4b", 0, 0.5, 0], ["O", "4c", 0, 0.1319, 0.25], ["O", "4c", 0, 0.4487, 0.25], ["O", "4c", 0, 0.8715, 0.25], ["O", "16h", 0.1746, 0.384, 0.5265]], "relaxed_in": "r²SCAN", "starting_structure": "a guess, made by putting other elements into a known structure and scaling its cell"}, "values": {"refractive_index_at_long_wavelengths": 2.01, "electronic_permittivity": 4.03, "refractive_index_at_589_nm": 2.05, "refractive_index_at_589_nm_by_polarisation": {"along a": 2.02, "along b": 2.05, "along c": 2.07}, "birefringence_at_long_wavelengths": 0.037, "birefringence_at_589_nm": 0.043, "abbe_number": 37, "onset_of_direct_absorption_at_1_per_μm_eV": 4.44, "onset_above_band_gap_eV": 0.35, "onset_of_direct_absorption_at_10_per_μm_eV": 5.06, "direct_absorption_at_589_nm_per_μm": 0, "efficiency_of_an_ideal_solar_cell_0.5_μm_thick_by_direct_absorption_percent": 0.0}, "ground_state": {"method": "r²SCAN", "program": "dft", "energy_above_hull_meV_per_atom": 127, "magnetic_order": "none"}, "notes_on_the_results": {"notes": ["Every transition is moved up by 1.07 eV, which makes the least direct gap 4.20 eV, as in HSE06. The band gap in HSE06 is 4.09 eV, and without phonons nothing is absorbed between the two.", "The transition across r²SCAN's least direct gap, at Γ, is forbidden or nearly so: its Kane energy 2|p|²/m is under 0.01 eV. The first transition at that point whose mean Kane energy is 1 eV or more lies 2.86 eV higher.", "Some polarisation reaches 1 per μm at 4.40 eV, and at 4.72 eV all of them do, a spread of 0.32 eV. By axis, it is first reached at 4.72 eV along a, 4.65 eV along b and 4.40 eV along c.", "Up to 11 eV, the mean ε₂, smoothed by 0.1 eV, has peaks of 1.2 at 5.2 eV and 6.2 at 9.7 eV.", "The onsets share the error of HSE06's gap. In our tests on crystals other than halides to which it gave 4 to 6 eV, HSE06 missed 14 measured band gaps by 0.4 eV on average, nearly always too narrow, and 28 edges of absorption by as much, either way.", "The remaining notes are on the crystal's structure and ground state.", "The crystal lies 127 meV per atom above another structure of this formula, one built by analogy with a form of La₃PO₇, in space group C2/m."]}, "run_times": {"this_property": ["HSE06 single point with band energies (22 atoms, 3×3×3 k-mesh, bands at 6 k-points): 20 s on 16 vCPUs (AMD EPYC).", "r²SCAN single point with independent-particle optics (22 atoms, 60 k-points, 30-point k-mesh for the optics, 230 bands, k·p interpolation between the k-points): 3.2 min on 4 vCPUs (AMD EPYC).", "r²SCAN single point with independent-particle optics (22 atoms, 60 k-points, 1 k-point for the optics, 108 empty bands): 34 s on 4 vCPUs (AMD EPYC).", "Together these used 20 vCPU-minutes."]}}